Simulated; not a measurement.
{"formula": "Cr(PO4)(OH)", "space_group": "P-1", "property": "electric field gradients and quadrupole couplings", "method": {"name": "r²SCAN+U (U = 1 eV on Cr)", "program": "dft", "known_error": "In our tests on 74 crystals, none a known magnet or with a U, 83 quadrupole couplings lay typically 10% from the measured ones, but small ones can be far off, and in four salts with nearly degenerate d orbitals Fe's Mössbauer splittings were mostly 1.6 to 3 times too large."}, "notes": ["The gradients are for atoms at rest. Vzz is the tensor's principal value of largest size. A coupling is the size of eQVzz/h, for the isotope's tabulated quadrupole moment Q (Stone, IAEA, INDC(NDS)-0833, 2021). A site's number counts its element's sites in the structure's order.", "The gradients are those of the magnetic state, whose order, uneven filling of the orbitals or slight distortion can give a site a gradient or an asymmetry that the structure's symmetry forbids. Where it makes a site's atoms differ, the largest is given. An NQR line leaves out the hyperfine field of that order, which would split it.", "Our tests had no ²H. Where water or a CH₃, NH₃ or NH₄ group turns, a measured coupling is an average, and can be far smaller.", "The remaining notes are on the crystal's structure and ground state.", "r²SCAN+U can choose the wrong magnetic order, or give one to a crystal that really has none."], "caution": "Some of these results are doubtful; see the notes after them.", "values": {"sites": {"Cr1": {"Vzz_1e21_V_per_m2": -6.8, "asymmetry": 0.5, "isotope": "53Cr", "quadrupole_coupling_size_MHz": 24.7, "highest_NQR_line_MHz": 12.8}, "Cr2": {"Vzz_1e21_V_per_m2": -5.53, "asymmetry": 0.69, "isotope": "53Cr", "quadrupole_coupling_size_MHz": 20.0, "highest_NQR_line_MHz": 10.8}, "H": {"Vzz_1e21_V_per_m2": 3.51, "asymmetry": 0.11, "isotope": "2H", "quadrupole_coupling_size_MHz": 0.242, "highest_NQR_line_MHz": 0.189}, "P": {"Vzz_1e21_V_per_m2": -1.37, "asymmetry": 0.63}, "O1": {"Vzz_1e21_V_per_m2": 9.15, "asymmetry": 0.17, "Vzz_axis": "at 18° to its shortest bond (to P)", "isotope": "17O", "quadrupole_coupling_size_MHz": 5.66, "highest_NQR_line_MHz": 1.69}, "O2": {"Vzz_1e21_V_per_m2": -8.77, "asymmetry": 0.78, "Vzz_axis": "at 86° to the line to its nearest atom, an H", "isotope": "17O", "quadrupole_coupling_size_MHz": 5.43, "highest_NQR_line_MHz": 1.49}, "O3": {"Vzz_1e21_V_per_m2": 9.16, "asymmetry": 0.43, "Vzz_axis": "towards a neighbouring P", "isotope": "17O", "quadrupole_coupling_size_MHz": 5.67, "highest_NQR_line_MHz": 1.64}, "O4": {"Vzz_1e21_V_per_m2": 9.22, "asymmetry": 0.48, "Vzz_axis": "at 15° to its shortest bond (to P)", "isotope": "17O", "quadrupole_coupling_size_MHz": 5.71, "highest_NQR_line_MHz": 1.64}, "O5": {"Vzz_1e21_V_per_m2": 10.1, "asymmetry": 0.22, "Vzz_axis": "at 14° to its shortest bond (to P)", "isotope": "17O", "quadrupole_coupling_size_MHz": 6.23, "highest_NQR_line_MHz": 1.85}}}, "structure": {"cell": {"a": 5.148, "b": 5.119, "c": 7.09, "alpha": 105.84, "beta": 107.69, "gamma": 100.98}, "sites": [["Cr", "1a", 0, 0, 0], ["Cr", "1b", 0, 0, 0.5], ["H", "2i", 0.3165, -0.0636, 0.3025], ["P", "2i", 0.3214, 0.6706, 0.7637], ["O", "2i", 0.1006, 0.6806, 0.8672], ["O", "2i", 0.1162, 0.9348, 0.258], ["O", "2i", 0.2559, 0.3647, 0.6119], ["O", "2i", 0.3073, 0.8682, 0.632], ["O", "2i", 0.3768, 0.2415, 0.0729]], "relaxed_in": "r²SCAN+U (U = 1 eV on Cr)", "starting_structure": "a calculated one from the Materials Project"}, "ground_state": {"method": "r²SCAN+U", "program": "dft", "energy_above_hull_meV_per_atom": 36, "magnetic_order": "ferromagnetic"}, "notes_on_the_results": {"notes": ["By Löwdin's projections, O3's p orbital along the axis of Vzz holds 1.53 electrons, and the two across it 1.73 each on average; O4's p orbital along the axis of Vzz holds 1.54 electrons, and the two across it 1.76 each on average; O5's p orbital along the axis of Vzz holds 1.53 electrons, and the two across it 1.76 each on average. These counts move charge from anions to cations, so they compare only between sites with like neighbours, and to about 0.03 electron. In our tests such counts followed large changes of a gradient, but not always those of about 10%.", "At Cr1, Cr2, H and P, a coarser mesh of k-points may change the gradient by up to a quarter, or by 0.04 × 10²¹ V/m² where it is small.", "The remaining notes are on the crystal's structure and ground state.", "The electrons with a U may settle in several states, and this is the lowest that a search found in this cell.", "The crystal comes out as a metal with its U, which suits insulators: a U favours moments, and an order of charges or orbitals that would open a gap can be missed."]}, "run_times": {"this_property": ["r²SCAN+U single point with electric field gradients, 2 runs (16 atoms, spin-polarised): 2.1 min (630 k-points) and 3.2 min (1,280 k-points) on 16 vCPUs (Intel Xeon).", "r²SCAN+U single point (16 atoms, 768 k-points, spin-polarised): 72 s on 16 vCPUs (AMD EPYC).", "Together these used 1.8 vCPU-hours."]}}